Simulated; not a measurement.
{"formula": "ZrN", "space_group": "Fm-3m", "property": "orbital make-up of the electronic states", "method": {"name": "r²SCAN, with Löwdin's projections of the states", "program": "our DFT code", "known_error": "In our tests on 61 crystals, our DFT code and VASP agreed within 0.05 eV on a centre and 1 point on a share nine times in ten, but another choice of orbitals often changes a share by 10 to 60% of itself, and typically moves a centre by 0.1 eV, or by 0.3 for an early metal's d and 0.7 for a metal's p."}, "notes": ["Our DFT code projects the states on free atoms' orbitals, made orthogonal by Löwdin's method, and our own script averages over energy, so counts and shares are approximate.", "A shell's centre is the mean energy of the middle 80% of its filled states, over all its element's atoms, and its marks are the means around their 10% and 90% points. Its count includes its share of the bonds, so a formally empty shell has one too.", "What a shell has below the lowest energy that is counted, as in the 2s bands of N, O and F, is left out, so its count can be short.", "Energies are from the Fermi level, and states are counted down to −12 eV. A shell may have gaps between its marks, so its centre is a mean and needn't be a level. Weight in a distant band can pull a mark far out, and the centre too.", "Densities of states are of both spins, and are converged to about 5%, except beside narrow peaks and in dips. Those at the Fermi level are averaged over about 0.1 eV, so beside a steep edge they take in its tail.", "The rest of the states lies in shells that aren't named, such as most elements' outer s, or in no orbital, as between the atoms. Most metals' empty p shells aren't projected on, so their neighbours' counts and shares take in part of that weight."], "caution": "The crystal's structure or ground state is in some doubt; see the notes after the results.", "values": {"filled_shells": {"Zr 4d": {"electrons_per_atom": 2.4, "centre_eV": -4.29, "lower_mark_eV": -6.7, "upper_mark_eV": -0.5}, "N 2p": {"electrons_per_atom": 4.1, "centre_eV": -5.35, "lower_mark_eV": -6.8, "upper_mark_eV": -3.7}}, "states_at_the_fermi_level_per_eV_per_atom": 0.32, "mean_states_per_eV_per_atom_in_ranges_from_the_fermi_level": {"−1.5 to 0 eV": 0.24, "−0.3 to 0 eV": 0.31, "0 to 0.3 eV": 0.34, "0 to 1.5 eV": 0.38}, "shares_at_the_fermi_level_percent": {"Zr 4d": 79, "N 2p": 17, "the rest": 4}, "states_at_the_fermi_level_per_eV_per_atom_of_its_element": {"Zr 4d": 0.51, "N 2p": 0.11}}, "structure": {"cell": {"a": 4.586}, "sites": [["Zr", "4a", 0, 0, 0], ["N", "4b", 0.5, 0.5, 0.5]], "relaxed_in": "r²SCAN", "starting_structure": "a measured one from the Crystallography Open Database"}, "ground_state": {"method": "r²SCAN", "program": "our DFT code", "energy_above_hull_meV_per_atom": 0, "magnetic_order": "none"}, "notes_on_the_results": {"notes": ["Within 1.5 eV of the Fermi level the density of states, per eV and atom and averaged over about 0.1 eV, is highest (0.44) at the upper end of that range. Within 1.5 eV of the Fermi level it is lowest (0.16) at the lower end of that range.", "The remaining notes are on the crystal's structure and ground state.", "Learned potentials relaxed some other structures of this formula and put them higher, and DFT didn't calculate them, so one may still be lower."]}, "run_times": {"this_property": ["Our DFT code, r²SCAN single point with density of states (2 atoms, 13×13×13 k-mesh, 25×25×25 k-mesh for the density of states): 4 s on 4 vCPUs (AMD EPYC)."]}}